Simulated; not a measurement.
{"property": "binding of a point defect to a dislocation", "host": "GaAs", "host_structure": "zinc-blende", "dislocation": "30° Shockley partial", "burgers_vector": "1/6⟨112⟩, 2.31 Å long", "line": "⟨110⟩", "glide_plane": "{111}", "core": "As core", "form": "glide set, with its core atoms paired along the line", "defect": "interstitial Be", "series": ["Interstitials at the 30° Shockley partial (As core) in GaAs, by defect", "Interstitial Be at the dislocations of GaAs, by dislocation"], "definition": "The defect's energy in the perfect crystal less that at its best place found at the core, each over the same cell without it, so that a positive value means attraction. The defect is defined by the atoms added and removed, and may take any shape. The main value has the Fermi level at the middle of each method's own gap, and on each side the charge that HSE06 makes stable there, among those found. The cores' own bands keep their filling.", "cell": "A periodic cell of 576 atoms, 16.0 Å long along the line, has two straight dislocations of opposite sign, joined by a ribbon of intrinsic stacking fault. Each lies 19 Å from the nearest other, and the cell was strained to cancel its mean stress, except along the line. The two cores are chemically unlike, and can carry opposite charges, which shifts each one's electrostatic potential. One dislocation takes the defect.", "method": "Plane-wave PAW DFT in our DFT code, at 0 K, with no vibrations or spin–orbit coupling. Every run has a cutoff of 330 eV (the middle of its fade, and below the program's default for many elements), with our DFT code's larger frozen core for As, and Gaussian smearing of 0.01 eV. r²SCAN relaxed the structures, at its own lattice. The values in HSE06 and a dielectric-dependent r²SCAN hybrid (8.6% exact exchange, which is 1/ε∞ in r²SCAN) are single points on those. Each supercell's energy follows our DFT code's search for lower electronic states, magnetic ones included. The reference is a perfect supercell of 576 atoms with the same length along the line. Forces are under 0.02 eV/Å, at the k-point (¼, ¼, ¼). Charged cells have Kumagai and Oba's correction, with r²SCAN's static permittivity (a mean of 13.7), and the two cells are aligned by the potential at the atoms farthest from the cores. A charge counts only where our own test finds its carriers bound to the defect, and not spread through the cell or along a core. A carrier that only a hybrid's own relaxation would trap is missed.", "search": "At the core the learned potential PET-MAD made 96 relaxations, from unlike hollows and other places and from random leaps. At each charge of the main search another learned potential relaxed 76 starts. In 120 more in all, the interstitial had changed places with a near atom. DFT relaxed 22 structures: the lowest of those, and at other charges its own lowest, and some for their likeness to the crystal's best. The perfect crystal was searched likewise, with 14 in DFT.", "known_errors": "This kind of calculation missed its small check against measurements. In Si, r²SCAN binds neutral O 44% and neutral B 90% more strongly than measured, and neutral Au 53% more weakly, though measurements average over sites. A weaker check of sites, mostly against images of nitride alloys, passed with 9 of 10: in eight cases in GaN, AlN and diamond (four from one experiment) r²SCAN puts the solute on the observed side of the core, as its size alone would, and in GaN it picks the dislocation that gathers more Al, but not the one that gathers more Mg. Binding energies in other hosts, and the charge levels, are unchecked. In 15 repeats, a cell with 1.8 times the atoms changed r²SCAN's binding by 0.025 eV (3%) on average, and by up to 0.08 eV (20%) for a charged dopant in GaAs. In 5, a longer line changed it by 0.016 eV (1%) on average. In 29 random cases, two searches from different seeds, one twice as wide and neither with exchanges of atoms, gave main values within 0.05 eV in 25. For a vacancy and an interstitial in SiC they differed by 0.6 and 0.7 eV (19 and 66%). In 6 cases the energy at some charge differed by over 0.1 eV, so the other charges and the levels are less sure. On 67 bindings in 14 semiconductors, r²SCAN in VASP differed by 0.024 eV (2%) on average, and at most by 0.18 eV (43%), for Cu in InP. That leaves out five in which VASP ended in another spin state, and those in which it gave no value. In 58 tests of r²SCAN, PBEsol and RPBE on small cells, these settings gave forces within 0.5% of those at 600 eV with the default cores.", "charge": {"at_the_core": 0, "in_the_perfect_crystal": 2}, "binding_energy_eV": {"r²SCAN": 1.97, "HSE06": 1.88, "dielectric-dependent r²SCAN hybrid": 2.05}, "by_charge": {"+2": {"r²SCAN at the core": "4 As + 4 Ga at 2.35–2.93 Å, 0.0 μB, and metastable, as freeing carriers to a band gains 1.10 eV", "r²SCAN in the perfect crystal": "4 As + 6 Ga at 2.41–2.94 Å, 0.0 μB"}, "+1": {"r²SCAN at the core": "leaves holes in a band", "r²SCAN in the perfect crystal": "4 As + 6 Ga at 2.40–2.94 Å, 1.0 μB"}, "0": {"r²SCAN at the core": "2 As at 2.11 Å, 0.0 μB", "r²SCAN in the perfect crystal": "4 As + 1 Ga at 2.22–2.43 Å, 0.0 μB", "binding_eV": {"r²SCAN": 2.12, "HSE06": 2.04}}, "−1": {"r²SCAN at the core": "2 As at 2.11 Å, 1.0 μB, but not stable while the clean core is neutral, so the core itself may hold these carriers", "r²SCAN in the perfect crystal": "not calculated"}, "−2": {"r²SCAN at the core": "2 As at 2.10 Å, 0.0 μB, but not stable while the clean core is neutral, so the core itself may hold these carriers", "r²SCAN in the perfect crystal": "not calculated"}}, "charge_levels": {"about": "Transitions between the charges that count, in eV above the perfect crystal's valence edge, so with no shallow, hydrogen-like ones. HSE06 has only the charges that r²SCAN makes stable in or near its gap, at the core or in the crystal. The core's are given only within the window in which the clean core stays neutral, as judged by the clean array's bands and by opening a bond to trap two carriers.", "r²SCAN": {"crystal's_gap": 0.96, "in_the_perfect_crystal": {"+2/0": 0.55}, "window": [0.1, 0.65], "at_the_core": "none found", "binding_eV_with_the_Fermi_level_at_the_window's_ends": [1.21, 2.12]}, "HSE06": {"crystal's_gap": 1.36, "in_the_perfect_crystal": {"+2/0": 0.76}, "window": [0.12, 0.93], "at_the_core": "none found", "binding_eV_with_the_Fermi_level_at_the_window's_ends": [0.76, 2.04]}}, "by_place": {"about": "r²SCAN's binding at each unlike place that it relaxed, with the charge +2 there and in the perfect crystal. It leaves out 4 where the defect didn't hold that charge or the other dislocation changed, which may be lower.", "columns": ["x from the core's middle (Å)", "y", "the clean site's volume (% over the crystal's)", "nearest atoms", "binding (eV)"], "rows": [[-1.3, -5.0, -1.8, "4 As + 4 Ga at 2.35–2.93 Å"], [2.1, -5.0, -1.0, "4 As + 3 Ga at 2.35–2.87 Å"], [2.9, 1.8, 2.0, "4 As + 3 Ga at 2.35–2.88 Å"], [-0.8, 2.3, 4.3, "3 As + 2 Ga at 2.22–2.73 Å"]]}, "structures_in_r²SCAN": {"about": "Of the main states. Atoms are given in Å from the guest, with z along the line, and at the core y normal to {111}. The crystal's nearest neighbours are 2.45 Å apart. An interstitial's clean site is the six nearest atoms of the clean cell. A Löwdin charge depends on its basis, and suits only a comparison of the two places.", "clean_core": {"period_ang": 8.02, "in_8.02_ang_of_line": {"rings_of_3_4_5_or_7_atoms": {"5": 3}, "atoms_without_their_four_usual_neighbours": {"As bonded to 1 As and 3 Ga": 2}}, "shortest_and_longest_bonds_ang": {"Ga–As": [2.4, 2.56], "As–As": [2.53, 2.53]}, "least_and_greatest_bond_angle_deg": [91, 124]}, "at_the_core": {"ang_from_the_core's_middle": 1.1, "side": "the extra half-plane's (compressed)", "clean_site's_Voronoi_volume_percent_over_the_crystal's": 3.0, "nearest_atoms": "2 As at 2.11 Å", "host_atoms_that_moved_over_0.3_bonds": 1, "Lowdin_charge_e": 1.36, "moment_added_to_the_cell_muB": 0.0, "atoms": ["Be 0.00 0.00 0.00", "As 0.03 0.07 -2.11", "As 0.08 0.06 2.11", "Ga -2.11 1.11 -1.30", "Ga 0.08 -2.37 -1.68", "Ga 2.29 1.06 2.01", "Ga 2.27 1.07 -2.04", "As -3.20 0.24 0.74", "Ga 0.09 -2.36 2.38", "As 1.24 -3.13 0.33", "As 3.42 0.22 -0.01", "Ga -2.02 1.11 2.77", "As -1.68 3.51 -0.87", "Ga -3.32 -2.24 0.59", "As -2.22 -3.11 -1.46", "Ga 3.51 -2.24 0.13", "As 1.97 3.46 1.56", "Ga 0.72 4.25 -0.53"]}, "in_the_perfect_crystal": {"nearest_atoms": "4 As + 6 Ga at 2.41–2.94 Å", "host_atoms_that_moved_over_0.3_bonds": 0, "Lowdin_charge_e": 1.48, "moment_added_to_the_cell_muB": 0.0, "charge_correction_eV": 0.22, "atoms": ["Be 0.00 0.00 0.00", "As -0.01 -2.41 0.00", "As 2.27 0.81 0.00", "As -1.14 0.81 -1.97", "As -1.14 0.81 1.97", "Ga 2.38 -1.69 0.00", "Ga -1.21 -1.68 -2.07", "Ga 1.19 1.70 -2.07", "Ga -1.21 -1.68 2.07", "Ga 1.19 1.70 2.07", "Ga -2.40 1.70 0.00"]}}, "run_times": ["r²SCAN relaxation of the host alone in the dipole's cell, with a search for lower electronic states, in our DFT code (576 atoms): 48 s on one H200.", "a search of a defect's sites and shapes, with the learned potential PET-MAD, 2 runs (576 atoms): 349 to 455 s each on 16 vCPUs (AMD EPYC).", "r²SCAN relaxation of the defect in the dipole's cell, with a search for lower electronic states, in our DFT code, 22 runs (577 atoms): 49 to 123 s each on one H100.", "relaxations with a learned potential, and not DFT, 13 runs (577 atoms): 7 to 29 s each on one shared H100.", "r²SCAN relaxation of the host after the guest has left, in the dipole's cell, with a search for lower electronic states, in our DFT code, 3 runs (576 atoms): 59 to 65 s each on one H100.", "HSE06 single point of the defect in the dipole's cell, with a search for lower electronic states, in our DFT code, 3 runs (577 atoms): 100 to 102 s each on one H100.", "HSE06 single point of the host alone in the dipole's cell, with a search for lower electronic states, in our DFT code (576 atoms): 93 s on one H100.", "r²SCAN relaxation of carriers that the clean core traps, in the dipole's cell, with a search for lower electronic states, in our DFT code (576 atoms): 52 s on one H200.", "r²SCAN relaxation of carriers that the clean core traps, in the dipole's cell, with a search for lower electronic states, in our DFT code (576 atoms): 54 s on one H100.", "HSE06 single point of carriers that the clean core traps, in the dipole's cell, with a search for lower electronic states, in our DFT code (576 atoms): 89 s on one H200.", "dielectric-dependent r²SCAN hybrid single point of the defect in the dipole's cell, with a search for lower electronic states, in our DFT code (577 atoms): 133 s on one H100.", "dielectric-dependent r²SCAN hybrid single point of the host alone in the dipole's cell, with a search for lower electronic states, in our DFT code (576 atoms): 113 s on one H200.", "r²SCAN relaxation of the host alone in the perfect supercell, with a search for lower electronic states, in our DFT code (576 atoms): 41 s on one H100.", "r²SCAN relaxation of the defect in the perfect supercell, with a search for lower electronic states, in our DFT code, 14 runs (577 atoms): 47 to 456 s each on one H100.", "HSE06 single point of the defect in the perfect supercell, with a search for lower electronic states, in our DFT code, 2 runs (577 atoms): 98 to 101 s each on one H100.", "HSE06 single point of the host alone in the perfect supercell, with a search for lower electronic states, in our DFT code (576 atoms): 87 s on one H200.", "dielectric-dependent r²SCAN hybrid single point of the defect in the perfect supercell, with a search for lower electronic states, in our DFT code (577 atoms): 127 s on one H100.", "dielectric-dependent r²SCAN hybrid single point of the host alone in the perfect supercell, with a search for lower electronic states, in our DFT code (576 atoms): 114 s on one H200."]}